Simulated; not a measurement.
{"formula": "FePO4", "space_group": "P6_3mc", "property": "relaxed structure and formation energy", "method": {"name": "r²SCAN+U (U = 2.5 eV on Fe)", "program": "dft", "known_error": "On oxides and halides with a U in our tests, it missed measured formation enthalpies by 0.03 eV per atom and volumes by 1% on average. Its competing phases and elements may have used any of our builds. Put on one zero, their energies agreed within 0.13 meV per atom in nine of ten, but about one magnetic run in fifty ended in another state."}, "notes": ["A learned potential took the relaxation's first steps, and DFT finished it. No distortion of lower symmetry was looked for, except any that an order of spins or orbitals brings, so the crystal may be unstable against one.", "The hull is built from a list of measured and predicted phases of these elements, in the same method. Most of those were relaxed by a learned potential and then loosely by DFT, which in a few left the potential's cell as it was.", "The energies of the metals with a U, and of O₂, F₂ and Cl₂, each have a shift that is fitted to measured formation enthalpies.", "A label such as O1 counts that element's sites, in the structure's order.", "The formation energy is relative to Fe's fitted energy, black P (measured enthalpies usually start from red P or else from white P, which lies higher) and O₂'s fitted energy.", "Its gap is called direct or indirect in the zone of the magnetic cell, which is twice as large as the crystal's primitive cell and folds its bands.", "In our tests on oxides, the gap in r²SCAN with a U missed measured ones by 0.5 eV on average, and was about as often too wide as too narrow.", "r²SCAN+U can choose the wrong magnetic order, or give one to a crystal that really has none."], "caution": "Some of these results are doubtful; see the notes after them.", "values": {"formation_energy_eV_per_atom": -2.144, "energy_above_hull_meV_per_atom": 53, "band_gap_eV": 3.07, "gap_is_direct": false, "least_direct_gap_eV": 3.09, "density_g_per_cm3": 2.12, "volume_Å3_per_atom": 19.73, "magnetic_order": "antiferromagnetic", "kind_of_order_is_decided_in_this_method": true, "net_moment_μB_per_formula_unit": 0.0, "dimensions_of_bonding": 3, "is_polar": true, "nearest_neighbours_Å": {"P–O": 1.52, "Fe–O": 1.85}, "neighbours": {"Fe": "4 O at 1.85 Å [FeO₄ tetrahedron]", "P": "4 O at 1.52 Å", "O1": "1 P at 1.52 Å and 1 Fe at 1.85 Å (P–O–Fe 180°)", "O2": "1 P at 1.52 Å and 1 Fe at 1.85 Å (P–O–Fe 180°)"}, "lowest_mixture_of_other_formulas": [{"formula": "Fe4(P2O7)3", "space_group": "P2_1/c", "share_of_atoms": 0.646, "formation_energy_eV_per_atom": -2.243, "structure_is_from": "the Materials Project"}, {"formula": "Fe4O3(PO4)2", "space_group": "P-1", "share_of_atoms": 0.354, "formation_energy_eV_per_atom": -2.043, "structure_is_by_analogy": true}], "energy_above_that_mixture_meV_per_atom": 28}, "measured": ["Measured on FePO4 (α, trigonal, P3121): density 3.02 g/cm³.", "Measured on FePO4 (phase not stated): density 3.04 g/cm³.", "Measured on FePO4 (α, P3121): density 3.05 g/cm³ (298 K, average of five determinations, crystal structure).", "Measured on FePO4 (heterosite, Pnma): formation enthalpy -299.6 kcal/mol, or -2.165 eV/atom.", "Measured on FePO4 (heterosite, Pnma): formation enthalpy -299.6 kcal/mol.", "Measured on FePO4 (phase not stated): formation enthalpy -299.6 kcal/mol (298 K).", "Measured on FePO4 (P3121): volume 13.94 Å³/atom (diffraction).", "Measured on FePO4 (P3121): volume 13.66 Å³/atom (293 K, diffraction)."], "structure": {"cell": {"a": 5.516, "c": 8.986}, "sites": [["Fe", "2b", "1/3", "2/3", 0], ["P", "2b", "1/3", "2/3", 0.3756], ["O", "2b", "1/3", "2/3", 0.2059], ["O", "6c", 0.4838, 0.5162, 0.4321]], "relaxed_in": "r²SCAN+U (U = 2.5 eV on Fe)", "before_relaxation": {"source": "a calculated one from the Alexandria database", "space_group": "P6_3mc", "cell": {"a": 5.559, "c": 9.064}, "sites": [["Fe", "2b", "1/3", "2/3", 0], ["P", "2b", "1/3", "2/3", 0.3754], ["O", "2b", "1/3", "2/3", 0.206], ["O", "6c", 0.4837, 0.5163, 0.432]]}}, "notes_on_the_results": {"notes": ["Through its 4 O, Fe shares corners with 4 P. Through its 4 O, P shares corners with 4 Fe.", "The crystal lies 53 meV per atom above another structure of this formula, one from the Materials Project in space group P-1. That structure has a formation energy of −2.197 eV per atom and 13.0 Å³ per atom, and is listed with 12 atoms in its primitive cell. On its own mesh of k-points, that structure's gap is 2.9 eV in r²SCAN+U (a full calculation may find another magnetic order, and a gap that differs by about 1 eV).", "Another structure of this formula, a measured one (COD 1518115) in space group P3_121, lies 36 meV per atom below the crystal.", "Occupations of the d shells' natural orbitals, out of 1 for each spin, with U = 2.5 eV on Fe: Fe, majority 0.99 × 5 and minority 0.16 × 3, 0.15, 0.14."]}, "run_times": {"relaxation_and_ground_state": ["The learned potential PET-OMat, first guess at the structure, which DFT may not use (12 atoms): 13 s on 4 vCPUs (AMD EPYC).", "r²SCAN+U single point, 11 runs: from 11 s (12 atoms, 48 k-points, light settings) to 51 s (12 atoms, 240 k-points, spin-polarised) on 4 vCPUs (Intel Xeon), summing to 4.4 min.", "r²SCAN+U single point, 2 runs (24 atoms, spin-polarised): 12 s (32 k-points, light settings) and 43 s (120 k-points) on 16 vCPUs (Intel Xeon).", "r²SCAN+U relaxation (12 atoms, 75 k-points, spin-polarised, 5 steps): 14 s on 16 vCPUs (Intel Xeon).", "r²SCAN+U single point with band energies, 2 runs (24 atoms, 120 k-points, spin-polarised): 62 s (bands at 12 k-points) and 68 s (bands at 36 k-points) on 16 vCPUs (Intel Xeon).", "Together these used 72 vCPU-minutes."]}}